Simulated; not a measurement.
{"step": "Ru(PF3)4* → Ru(PF3)3* + PF3*", "face": "RuAl(100)", "about": "Part of a network of reactions for the thermal atomic layer deposition of RuAl on itself. The slab was cut from the crystal at rev-vdW-DF2's lattice (a = 2.993 Å), and is 8.8 Å thick, with its lowest 57% of atoms held and Al outermost. In rev-vdW-DF2 it had the lowest surface energy of 8 endings of 5 low-index faces that aren't polar, each in its smallest cell, at chemical potentials midway between those of the film's equilibria with its two neighbouring solids. In rev-vdW-DF2's tests of this slab with Cl, CO and an adatom, a finer k-mesh than the energies' moved an energy of adsorption by up to 0.02 eV (0.9%), a wider cell (where the site was the same) by 0.02 eV (0.9%), and more held layers by 0.02 eV (1.2%), where the percentages are of those energies' mean size.", "method": "Plane-wave PAW DFT in our DFT code. rev-vdW-DF2 made the structures and vibrations, from starts that learned potentials proposed, and r²SCAN+rVV10, optB88-vdW and RPBE are single points on those structures. optB88-vdW is close kin to rev-vdW-DF2, so their agreement shows little, and RPBE has no dispersion, so it binds large fragments too weakly. A star marks what is adsorbed. Each fragment is alone in its cell on a clean face, where a film that grows is crowded and rough. Energies are electronic, with no zero-point energy unless they say so. The slab is Al72Ru54, with its lowest 72 atoms held, in a cell of 1.61 nm² by 30 Å, with a dipole correction. Its k-mesh is 2×2 shifted for structures and 3×3 for energies, which are extrapolated from a Gaussian smearing of 0.2 eV. Each energy had a search for lower electronic states. rev-vdW-DF2's also tested for a magnet, and the other methods have spin only where it found one. Wavenumbers are with the slab held still, so by the reduced mass the stretch of a bond to one of its atoms is too low, by up to about half where that atom is much the lighter. Reactants and products are each at their lowest found, and apart, from runs that aren't among those timed here. Atoms count as bonded within 1.22 times the sum of their covalent radii plus 0.1 Å, and hollows of different stacking aren't told apart.", "search": "The learned potential PET-MAD began 18 scans and 40 guesses with the bonds half made, and refined the lowest, which it also tried at 24 other places. Another learned potential climbed from 32 copies of the lowest tops. DFT tried 2 of the lowest paths, and a lower one may exist. Moves between sites and conformers are taken to be faster than the step. One calculator jumped between all these structures, which is the likely cause of any warning on its trajectory's energy.", "known_errors": ["Against 15 barriers of small molecules on Ru, Rh, Ir and NiAl, derived from measurements (three are those of functionals that match molecular beams, one of them RPBE), the mean absolute error was 0.41 eV (46% of the mean size) in rev-vdW-DF2, 0.50 (55%) in r²SCAN+rVV10, 0.35 (39%) in optB88-vdW and 0.16 (18%) in RPBE. On average rev-vdW-DF2 put the 7 from the gas 0.56 eV (77%) too low, the 5 splittings on the surface 0.29 eV (31%) too low and the 3 recombinations 0.28 eV (22%) too high. In rev-vdW-DF2, 29 differences between them of over 0.2 eV (0.87 on average) were 58% off, and 86% had the right sign. So rev-vdW-DF2 missed our pass mark (0.2 eV and 25%, with differences under 50% off and 85% right in sign). RPBE met it. Trends between faces are barely tested. No measured case had a halogen, a precursor or a large ligand, or was on Mo or a silicide.", "In all 26 whole reactions that were checked against tabulated enthalpies (of metal halides, carbonyls and RuO₄), all four methods put the way from the gaseous precursor to the film too far uphill, by a mean 1.6 to 1.9 eV a molecule (47% to 57% of the mean size). Their spread doesn't show this error, and how it's shared among the steps is unknown.", "A random 162 steps were searched again on PET-MAD alone, about three times as hard and from another seed. In rev-vdW-DF2 its top was over 0.1 eV lower (about 14% of a typical barrier) in 24, and that much higher in 11. Only 10 of the lower ones were converged saddles that lead to the products, and those were at most 0.5 eV lower.", "As a test of the program alone, VASP made r²SCAN+rVV10 single points on the same structures for 1099 steps of smaller fragments without spin. Its barriers differed from our DFT code's by a mean 0.004 eV (0.6% of their mean size), and by at most 0.03."], "outcome": "The top is a saddle that was converged on DFT's forces, with a negative curvature along its mode. DFT relaxations from its two sides gave the structures before and after it. Those could stop at 0.05 eV/Å, so either may be a shelf and no true minimum.", "top_above_the_reactants_eV": {"rev-vdW-DF2": 1.05, "r²SCAN+rVV10": 1.26, "optB88-vdW": 1.03, "RPBE": 1.13, "range": "0.23 eV, 21% of their mean size (0.23 eV without RPBE)"}, "rates": {"about": "By transition-state theory, at kT/h over the highest in free energy of the top and the two sides, with no tunnelling, diffusion or count of equivalent paths. Where two fragments meet, a constant is per site, and is to be multiplied by both coverages. The adsorbate's atoms vibrate harmonically on a rigid slab, with imaginary modes and those under 50 cm⁻¹ raised to that, which understates the entropy of what is loosely bound.", "°C": [200, 300, 400], "forward": {"rev-vdW-DF2_zero_point_change_to_the_top_eV": -0.03, "rev-vdW-DF2_prefactor_over_the_top_at_300_°C_per_s": "1.6e+13", "log10_rate_constant_per_s": {"rev-vdW-DF2": [2.3, 4.3, 5.6], "r²SCAN+rVV10": [0.1, 2.4, 4.1], "optB88-vdW": [2.6, 4.5, 5.8], "RPBE": [1.5, 3.6, 5.0], "range": [2.5, 2.1, 1.7], "range_without_RPBE": [2.5, 2.1, 1.7]}}, "backward": {"rev-vdW-DF2_zero_point_change_to_the_top_eV": -0.04, "rev-vdW-DF2_prefactor_over_the_top_at_300_°C_per_s": "5.8e+12", "log10_rate_constant_per_s": {"rev-vdW-DF2": [-20.8, -14.9, -10.8], "r²SCAN+rVV10": [-21.2, -15.2, -11.0], "optB88-vdW": [-19.8, -14.1, -10.1], "RPBE": [-21.8, -15.7, -11.5], "range": [2.0, 1.6, 1.4], "range_without_RPBE": [1.4, 1.1, 0.9]}}}, "in_rev-vdW-DF2": {"apart": {"Ru(PF3)4*": "F to 1 Al (×4)", "Ru(PF3)3*": "Ru to 4 Al; P to 1 Al (×2)", "PF3*": "P to 4 Al; F to 1 Al (×2)"}, "along_the_path": {"before": {"eV_against_the_top_on_the_structures_mesh": -0.99, "parting_Ru1–P7_Å": 2.23, "bonded": "F to 1 Al (×4)"}, "top": {"eV_against_the_top_on_the_structures_mesh": 0.0, "parting_Ru1–P7_Å": 2.88, "bonded": "Ru to 1 Al; F to 1 Al (×4)"}, "after": {"eV_against_the_top_on_the_structures_mesh": -0.83, "parting_Ru1–P7_Å": 4.36, "bonded": "Ru to 2 Al; F to 1 Al (×4)"}}, "at_the_top": {"bonds_to_the_slab_Å": {"Ru1–Al(s)": [2.64], "F2–Al(s)": [1.94], "F4–Al(s)": [2.05], "F16–Al(s)": [2.05], "F17–Al(s)": [1.95]}, "own_bonds_Å": {"Ru1–P3": 2.16, "F2–P3": 1.83, "P3–F4": 1.72, "P3–F5": 1.59, "Ru1–P7": 2.88, "F6–P7": 1.59, "P7–F8": 1.6, "P7–F9": 1.59, "Ru1–P11": 2.16, "F10–P11": 1.6, "P11–F12": 1.6, "P11–F13": 1.59, "Ru1–P15": 2.16, "F14–P15": 1.59, "P15–F16": 1.72, "P15–F17": 1.83}, "bader_charge_e": -2.19, "bader_charges_e": {"Ru1": -0.56, "F2": -0.85, "P3": 1.77, "F4": -0.87, "F5": -0.78, "F6": -0.79, "P7": 2.34, "F8": -0.78, "F9": -0.79, "F10": -0.82, "P11": 2.29, "F12": -0.82, "F13": -0.8, "F14": -0.78, "P15": 1.77, "F16": -0.87, "F17": -0.85}, "work_function_eV": {"clean": 3.39, "with_it": 4.27}, "largest_move_of_a_slab_atom_Å": 0.26, "wavenumbers_cm-1": "156i 19 21 25 35 39 41 53 66 68 85 90 96 101 114 134 151 155 175 188 194 201 205 217 229 237 274 294 297 310 312 317 326 349 354 381 401 444 451 454 495 499 528 763 764 767 771 777 788 799 822", "structure_Å": "Ru1 0.00 0.00 2.72; F2 0.98 -3.47 1.99; P3 1.17 -1.82 2.75; F4 2.74 -1.76 2.05; F5 1.75 -2.50 4.06; F6 -1.13 -2.82 4.73; P7 -1.25 -1.25 4.99; F8 -1.32 -1.31 6.58; F9 -2.82 -1.14 4.73; F10 1.31 2.99 3.16; P11 1.43 1.43 3.48; F12 2.99 1.31 3.17; F13 1.59 1.60 5.06; F14 -2.50 1.75 4.06; P15 -1.82 1.17 2.75; F16 -1.76 2.74 2.05; F17 -3.47 0.98 1.99; Al(s) 0.68 0.68 0.26; Al(s) 0.73 -3.54 0.06; Al(s) 2.85 -1.42 0.03; Al(s) -1.41 2.85 0.03; Al(s) -3.54 0.73 0.06"}}, "notes": ["Whatever has over nine atoms other than H is in a wider cell than the rest. Each energy is taken against its own cell's clean slab."], "run_times": ["a search for a fragment's poses with the learned potential PET-MAD (143 atoms): 2,268 s on 16 vCPUs (Intel Xeon).", "a search for a step's saddles with the learned potential PET-MAD (143 atoms): 6,123 s on 16 vCPUs (Intel Xeon).", "rev-vdW-DF2 search for a saddle and its ends in our DFT code, with the learned potential PET-MAD choosing the steps, 2 runs (143 atoms): 886 to 8,452 s each on 16 vCPUs (AMD EPYC, Intel Xeon).", "rev-vdW-DF2 relaxation of a slab in our DFT code (126 atoms): 84 s on 16 vCPUs (AMD EPYC).", "rev-vdW-DF2 single point on a slab in our DFT code, with a search for lower electronic states, 3 runs (126 to 143 atoms): 59 to 556 s each on 16 vCPUs (AMD EPYC).", "r²SCAN+rVV10 single point on a slab in our DFT code, with a search for lower electronic states, 2 runs (126 to 143 atoms): 273 to 384 s each on 16 vCPUs (AMD EPYC, Intel Xeon).", "optB88-vdW single point on a slab in our DFT code, with a search for lower electronic states, 2 runs (126 to 143 atoms): 100 to 210 s each on 16 vCPUs (AMD EPYC).", "RPBE single point on a slab in our DFT code, with a search for lower electronic states, 2 runs (126 to 143 atoms): 63 to 68 s each on 16 vCPUs (AMD EPYC).", "searches for saddles and their ends with a learned potential, and not DFT (143 atoms): 18 s on one shared H100.", "rev-vdW-DF2 force constants of an adsorbate by finite differences in our DFT code, 3 runs (143 atoms): 1,034 to 2,876 s each on 16 vCPUs (AMD EPYC, Intel Xeon)."]}